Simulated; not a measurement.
{"formula": "PdRuCl6", "space_group": "C2/m", "property": "magnetocrystalline anisotropy and orbital moments", "method": {"name": "r²SCAN with spin–orbit coupling, in the projected form, by second variation, and then self-consistently", "program": "dft", "known_error": "Our tests hardly cover such a crystal, and so don't give its error. r²SCAN has no unique form for spins that can tilt. On 60 random magnets with small cells, in the DFT code but with older PAW data and coarser k-meshes, the spin–orbit part in its multicollinear form, which we trust less, differed from the projected form's by a median of 21%, and had the other sign for 6."}, "notes": ["These values belong to the calculated collinear order, which may well not be the real one, and another order would have others.", "In the calculated order, spins are opposed in half of the Ru–Ru pairs at 6.00 Å and in all at 6.34 Å. The real crystal's pattern can be another.", "With 4d and 5d ions we have set three insulators against measurements, whose sizes are uncertain by a factor of two or three. For SrRu₂O₆ and NaOsO₃ r²SCAN gave the measured easy axis, but a smaller size, by up to about five times, or fifteen with canting left out. For (NH₄)₂ReF₆, with rubidium standing in for its ammonium, it gave about twice the size that a powder's susceptibility suggests, and the other sign.", "The anisotropy is for 0 K, and includes the dipolar energy. We haven't tested the orbital moments against measurements.", "An element's sites are numbered as they come in the structure.", "The remaining notes are on the crystal's structure and ground state.", "Without a U, the gap in r²SCAN+rVV10 of a compound with moments on an open d shell can be several times too narrow.", "r²SCAN+rVV10 can choose the wrong magnetic order, or give one to a crystal that really has none."], "caution": "Some of these results are doubtful; see the notes after them.", "values": {"anisotropy_constant_MJ_per_m3": 0.13, "anisotropy_energy_meV_per_magnetic_atom": 0.15, "hard_axis": "[1 0 0.51]", "direction_is_clear_of_the_known_error": null, "orbital_moments_μB": {"spins along [−0.02 −0.01 1]": {"Pd": 0.005, "Ru": 0.069, "Cl1": 0.01}, "spins along [0 1 0.01]": {"Pd": 0.004, "Ru": 0.058, "Cl1": 0.011}}}, "structure": {"cell": {"a": 6.339, "b": 10.178, "c": 6.875, "beta": 122.52}, "sites": [["Pd", "2a", 0, 0, 0], ["Ru", "2c", 0, 0, 0.5], ["Cl", "4i", 0.423, 0, 0.7126], ["Cl", "8j", 0.0032, 0.157, 0.2452]], "relaxed_in": "r²SCAN+rVV10", "starting_structure": "a calculated one from the Alexandria database"}, "ground_state": {"method": "r²SCAN+rVV10", "program": "dft", "energy_above_hull_meV_per_atom": 18, "magnetic_order": "antiferromagnetic"}, "notes_on_the_results": {"notes": ["These values may be far off, even in sign, since it is an insulator whose Ru has 3 of one spin's d orbitals, and 1 of the other's, over 80% full. If its 4d or 5d ion has four d electrons, as its orbitals' occupations suggest, spin–orbit coupling may really cancel the moment.", "Spin–orbit coupling is added to the collinear state by second variation, and then self-consistently. In r²SCAN the spin moments within atomic spheres are Ru ±1.20, Cl1 ±0.16 μB. Without spin–orbit coupling, and on a rough k-mesh, the gap is about 0.7 eV. With the coupling, the narrowest in the self-consistent runs is 0.64 eV.", "The easiest direction comes out as [−0.02 −0.01 1]. Spins along [0 1 0.01] cost 0.15 meV per magnetic atom more, and along [1 0 0.51], the hardest, 5.37. The barrier between the first two is K = 0.13 MJ/m³. In our tests on insulators semilocal functionals have missed by as much as this K, so which direction is easiest is in some doubt. The order has less symmetry than the crystal, and this is for the domain whose spins are reversed by the shortest step along [1 −1 0] and kept by that along [110].", "In meV per magnetic atom, the energy along [0 1 0.01] less that along [−0.02 −0.01 1] is made of +0.147 from spin–orbit coupling in second variation, +0.001 from making it self-consistent and −0.001 from the dipolar fields between the atoms (without a sample's shape). Half the change in each element's spin–orbit energy is Pd −0.045, Ru +0.195, Cl +0.010. That splits what two elements cause together equally between them, and would add up to the first part if second order were exact.", "Orbital moments are means over a site's atoms, projected on orthogonalised (Löwdin) atomic orbitals, in second variation, and positive where parallel to the atom's spin.", "The dipolar part is summed over the spin density of the run without spin–orbit coupling. It leaves out each atom's field on itself, taking an atom to be all the points that lie nearest to it.", "In its projected form, r²SCAN sees the spin density only along the direction that is being tested, so a tilt of the spins away from that direction has no exchange field.", "The finest k-mesh has 480 points, with a smearing of 0.05 eV. The directions are compared by their free energies at that smearing. The PAW data and the cutoff, of 495 eV, are the defaults of the DFT code.", "The remaining notes are on the crystal's structure and ground state.", "The ground state leaves out spin–orbit coupling, which is strong on Ru, and can change or remove the moments, and with them the order and any gap."]}, "run_times": {"this_property": ["r²SCAN single point (16 atoms, 60 k-points, spin-polarised): 11 s on 16 vCPUs (Intel Xeon).", "NumPy and SciPy, dipolar sum over the spin density: 5 s on 16 vCPUs (Intel Xeon).", "r²SCAN single point with force-theorem magnetic anisotropy, continued from the converged state (16 atoms, 60 k-points, 480-point k-mesh for the non-self-consistent bands, spin-polarised): 2.1 min on 16 vCPUs (Intel Xeon).", "r²SCAN+SOC single point, 6 runs (16 atoms, 480 k-points, non-collinear): 3.7 to 4.6 min each on 16 vCPUs (Intel Xeon), summing to 26 min.", "Together these used 7.5 vCPU-hours."]}}